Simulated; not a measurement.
{"formula": "HgAl2GeI8", "space_group": "C2/m", "property": "relaxed structure and formation energy", "method": {"name": "r²SCAN+rVV10", "program": "our DFT code"}, "notes": ["The values with spin–orbit coupling rest on a further run, with no atom moved. All the others leave it out. In our tests on six compounds, our DFT code and VASP differed by 0.01 eV per atom on average in the coupling's effect on the formation energy.", "The hull is built from a list of measured and predicted phases of these elements, in the same method. Most of those were relaxed by a learned potential and then loosely by DFT, which in a few left the potential's cell as it was.", "A label such as I1 counts that element's sites, in the structure's order.", "Our list of phases has no other structure of this formula, so none was compared.", "The gap of a halide in r²SCAN+rVV10 is typically 25 to 35% too narrow, by our tests."], "caution": "Some of these results are doubtful; see the notes after them.", "values": {"formation_energy_eV_per_atom": -0.503, "energy_above_hull_meV_per_atom": 91, "cohesive_energy_eV_per_atom": 2.5, "band_gap_eV": 1.88, "gap_is_direct": false, "least_direct_gap_eV": 2.01, "density_g_per_cm3": 4.52, "volume_Å3_per_atom": 41.06, "magnetic_order": "none", "formation_energy_with_spin_orbit_eV_per_atom": -0.481, "band_gap_with_spin_orbit_eV": 1.87, "least_direct_gap_with_spin_orbit_eV": 1.97, "dimensions_of_bonding": 3, "is_polar": false, "nearest_neighbours_Å": {"Al–I": 2.5, "Ge–I": 3.01, "Hg–I": 3.75}, "neighbours": {"Hg": "6 I (4 at 3.75 and 2 at 4.13 Å) [4 more I at 4.63 Å]", "Al": "4 I (1 at 2.50, 1 at 2.57 and 2 at 2.59 Å) [AlI₄ tetrahedron, angles 101 to 114°]", "Ge": "6 I (2 at 3.01 and 4 at 3.02 Å) [GeI₆ octahedron]", "I1": "1 Al at 2.57 Å and 1 Ge at 3.01 Å (Al–I–Ge 117°)", "I2": "1 Al at 2.50 Å and 1 Hg at 4.13 Å (Al–I–Hg 139°)", "I3": "1 Al at 2.59 Å, 1 Ge at 3.02 Å (Al–I–Ge 122°) and 1 Hg at 3.75 Å"}, "lowest_mixture_of_other_formulas": [{"formula": "HgAlI4", "space_group": "P-1", "share_of_atoms": 0.5, "formation_energy_eV_per_atom": -0.608, "structure_is_from": "OQMD"}, {"formula": "Al2GeI8", "space_group": "Pc", "share_of_atoms": 0.458, "formation_energy_eV_per_atom": -0.632, "structure_is_by_analogy": true}, {"formula": "Ge", "share_of_atoms": 0.042}], "energy_above_that_mixture_meV_per_atom": 91}, "structure": {"cell": {"a": 11.922, "b": 8.192, "c": 10.384, "beta": 103.66}, "sites": [["Hg", "2a", 0, 0, 0], ["Al", "4i", 0.4011, 0, 0.7073], ["Ge", "2c", 0, 0, 0.5], ["I", "4i", 0.2491, 0, 0.4858], ["I", "4i", 0.3186, 0, 0.9069], ["I", "8j", 0.0402, 0.2557, 0.715]], "relaxed_in": "r²SCAN+rVV10", "before_relaxation": {"source": "a calculated one from the Alexandria database", "space_group": "C2/m", "cell": {"a": 12.242, "b": 8.31, "c": 11.796, "beta": 98.6}, "sites": [["Hg", "2a", 0, 0, 0], ["Al", "4i", 0.3855, 0, 0.6875], ["Ge", "2c", 0, 0, 0.5], ["I", "4i", 0.2494, 0, 0.497], ["I", "4i", 0.2986, 0, 0.8665], ["I", "8j", 0.0174, 0.2517, 0.6919]]}}, "notes_on_the_results": {"notes": ["DFT reaches this structure both by itself and after a learned potential has taken the relaxation's first steps. No distortion of lower symmetry was looked for, except any that an order of spins or orbitals brings, so the crystal may be unstable against one.", "The crystal's relaxation moved far from the starting structure.", "Through its 6 I, Hg shares edges with 2 Ge, and corners with 6 Al. Through its 4 I, Al shares corners with 3 Hg and 3 Ge. Through its 6 I, Ge shares edges with 2 Hg, and corners with 6 Al.", "The crystal's strongest bonds, judged by their lengths, formed layers before its relaxation, and now form a three-dimensional network. A bond that joins them, Hg–I, has shortened from 4.23 to 3.75 Å.", "The formation energy is relative to solid Hg, fcc Al, diamond Ge and solid I₂.", "No moments survive from a start with parallel spins.", "The band gap is indirect, from a point near k = (0, 0.43, 0.5) to the zone-boundary point k = (0, 0, 0.5). The least direct gap lies at the zone-boundary point k = (0, 0, 0.5). Here k is in the reciprocal axes of the conventional cell."], "on_the_method": {"known_error": "On compounds with a large volume per atom in our tests, it missed measured formation enthalpies by 0.06 eV per atom and volumes by 1.7% on average. Its competing phases and elements may have used any of our builds. Put on one zero, their energies agreed within 0.13 meV per atom in nine of ten, but about one magnetic run in fifty ended in another state."}}, "run_times": {"relaxation_and_ground_state": ["The learned potential PET-MAD, first guess at the structure, which DFT may not use (12 atoms): 9 s on 4 vCPUs (Intel Xeon).", "Our DFT code, r²SCAN+rVV10 single point, 3 runs (12 atoms): from 11 s (16 k-points) to 21 s (18 k-points, spin-polarised) on 4 vCPUs (Intel Xeon), summing to 52 s.", "Our DFT code, r²SCAN+rVV10 relaxation, 4 runs (12 atoms): from 12 s (75 k-points, 2 steps) to 16 s (16 k-points, 7 steps) on 16 vCPUs (Intel Xeon), summing to 57 s.", "Our DFT code, r²SCAN+rVV10 single point with band energies, 2 runs (12 atoms, 24 k-points): 6 s (bands at 38 k-points) and 12 s (bands at 53 k-points) on 16 vCPUs.", "Our DFT code, r²SCAN+rVV10 single point with band energies (12 atoms, 24 k-points, bands at 15 k-points): 28 s on 4 vCPUs (Intel Xeon).", "Our DFT code, r²SCAN+rVV10+SOC single point with band energies (12 atoms, 16 k-points, bands at 12 k-points): 35 s on 16 vCPUs (Intel Xeon).", "Together these used 35 vCPU-minutes."]}}